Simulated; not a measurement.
{"material": "amorphous C₅₈H₃₀Si₁₂ at 2.226 g/cm³", "family": "covalent amorphous films", "design": {"base": "C", "second": "Si", "second_percent": 12, "third": "H", "third_percent": 30, "fourth": null, "fourth_percent": 0, "packing": 87}, "nominal_atomic_percent": {"C": 58.0, "H": 30.0, "Si": 12.0}, "method": "One cell of this glass, which learned potentials quenched from the melt and DFT then relaxed. One cell's values scatter about the glass's. Springs hindered gas molecules from forming while it was hot, and where there is Si they also hinder any O from bonding to C or H. The density is an input. So fast a quench leaves far more dangling bonds than a real film has, and the composition may really crystallise or unmix. VASP then calculated the cells in r²SCAN+rVV10 at one k-point, without spin. A learned potential proposes how the ions follow a strain or a field, and directions in which it slides are pinned. That can leave one cell's modulus a fifth too high. The moduli are Voigt's averages, an upper bound. Neighbours are counted within 0.4 Å of the sum of their covalent radii but not across four-membered rings, and their means are over the atoms other than hydrogen. The mean bond length averages each kind of bond's median, and leaves out bonds to hydrogen. The formation energy is from the elements' crystals and molecules, with no correction. The electrons' responses are plain r²SCAN's. The spectrum is of independent electrons on a finer mesh, with the empty bands raised by HSE06's shift. The index is at 633 nm, from ε∞ in a finite field, with that spectrum's dispersion.", "check_against_measurements": {"summary": "Against measurements on deposited films, at their measured densities, this method's mean error, and its root-mean-square error in a change, were: Young's modulus 15% high and 31% (9 cases, and 4 with no value); index 31% high and 76% (10 cases, and 7 with no value); dielectric constant κ 4% low and 23% (13 cases, and 1 with no value). Over amorphous materials of all sorts, they were 1% high and 2% for 50 bond lengths, and 1% high and 13% for 53 coordination numbers. The index did no better than predicting no change. No formation energy or thermal conductivity was compared.", "properties": {"Young's modulus": {"bar": "missed, with an error in a change of 31%, against a bar of 22% and 143% for predicting no change", "least_change_taken_as_resolved": "37%"}, "dielectric constant κ": {"bar": "missed, with an error in a change of 23%, against a bar of 15% and 40% for predicting no change", "least_change_taken_as_resolved": "27%"}, "mean bond length": {"bar": "missed, with an error in a change of 2.7% among films, against a bar of 2% and 22% for predicting no change", "least_change_taken_as_resolved": "4%"}, "mean coordination number": {"bar": "missed, with an error in a change of 13% (15% among films), against a bar of 10% and 69% for predicting no change", "least_change_taken_as_resolved": "17%"}}, "failed": {"refractive index": "an error in a change of 76%, against a bar of 3.5% and 18% for predicting no change"}}, "atoms_in_the_cell": {"C": 74, "H": 38, "Si": 16}, "density_g_per_cm3": 2.226, "youngs_modulus_gpa": 170.285, "mean_coordination": 3.556, "mean_bond_length_angstrom": 1.653, "formation_energy_ev_per_atom": 0.242, "pressure_gpa": 6.519, "bulk_modulus_gpa": 116.021, "shear_modulus_gpa": 67.822, "hse06_gap_between_levels_at_gamma_ev": 0.604, "failures": ["It gave no response to a field. The electrons didn't reach self-consistency."], "structure_from_the_learned_potential": {"cubic_cell_side_angstrom": 10.089, "positions_angstrom": {"C": [[7.823, 6.772, 1.301], [9.786, 1.48, 1.519], [7.803, 0.99, 5.504], [1.156, 8.048, 9.044], [9.352, 0.053, 8.071], [6.064, 2.766, 5.513], [8.811, 7.77, 3.305], [6.735, 6.342, 2.076], [8.561, 1.444, 2.442], [0.549, 4.32, 5.296], [9.465, 9.705, 4.61], [1.168, 7.637, 2.179], [3.873, 4.104, 1.526], [4.788, 4.948, 2.178], [3.964, 8.237, 9.511], [8.154, 9.77, 5.093], [7.799, 6.646, 9.97], [1.191, 3.087, 4.792], [3.831, 7.985, 0.736], [8.943, 7.295, 1.952], [6.244, 2.104, 2.031], [5.448, 6.244, 4.132], [5.883, 9.035, 5.388], [9.285, 4.403, 5.599], [8.115, 0.194, 0.526], [2.539, 0.785, 1.016], [4.753, 5.159, 3.555], [3.348, 3.416, 6.967], [2.328, 2.377, 0.98], [6.597, 6.728, 3.449], [5.257, 9.884, 1.262], [7.202, 8.732, 4.896], [0.055, 7.493, 1.246], [6.606, 6.226, 9.335], [8.439, 3.331, 5.758], [1.257, 3.806, 9.433], [8.94, 7.13, 7.784], [5.536, 5.733, 10.071], [1.368, 5.173, 2.636], [3.677, 5.636, 8.271], [8.954, 7.055, 9.267], [7.552, 7.682, 3.972], [7.316, 9.886, 9.637], [0.025, 0.507, 9.289], [1.252, 5.68, 5.535], [0.059, 7.456, 9.922], [5.569, 0.287, 5.615], [4.679, 6.836, 5.207], [1.785, 6.488, 2.669], [5.091, 9.014, 8.966], [3.106, 3.029, 2.125], [7.055, 3.621, 6.282], [4.311, 5.192, 9.507], [2.673, 3.202, 9.772], [4.095, 0.803, 1.233], [7.503, 3.35, 0.052], [7.75, 0.238, 1.944], [5.699, 5.661, 1.402], [6.299, 0.53, 2.162], [9.395, 0.746, 0.325], [7.544, 2.568, 2.671], [4.609, 8.635, 1.831], [3.748, 4.508, 4.373], [1.044, 8.831, 3.039], [4.822, 8.124, 5.646], [8.859, 1.966, 5.58], [3.385, 4.862, 7.179], [6.46, 1.332, 5.575], [7.788, 10.086, 8.241], [9.795, 8.718, 3.727], [6.311, 2.563, 0.555], [3.644, 4.24, 0.168], [0.184, 4.547, 2.007], [6.021, 9.318, 10.069]], "H": [[5.455, 3.165, 0.311], [3.338, 0.099, 3.884], [8.413, 2.762, 0.015], [7.334, 0.939, 7.9], [8.047, 9.406, 2.422], [6.531, 6.22, 8.257], [3.092, 7.262, 1.04], [6.228, 1.69, 10.007], [1.266, 4.89, 9.566], [0.864, 3.611, 8.446], [3.938, 8.885, 2.653], [7.836, 3.537, 2.292], [7.951, 7.273, 7.356], [2.625, 6.693, 3.336], [6.233, 3.06, 4.466], [7.694, 4.257, 0.611], [5.337, 7.952, 2.248], [0.762, 6.422, 4.901], [9.027, 2.664, 8.142], [6.831, 4.684, 6.18], [9.719, 5.19, 1.329], [7.374, 9.347, 7.559], [0.694, 8.493, 6.258], [0.971, 5.957, 6.556], [8.945, 1.251, 3.433], [4.528, 0.52, 5.794], [4.774, 9.936, 8.47], [6.051, 0.283, 3.205], [5.575, 8.427, 8.18], [6.328, 8.344, 0.373], [9.591, 4.23, 2.804], [7.506, 2.688, 3.737], [7.015, 3.375, 7.346], [7.302, 3.67, 9.123], [8.872, 5.385, 5.785], [9.347, 6.209, 7.366], [4.405, 1.591, 0.543], [5.184, 2.344, 8.56]], "Si": [[2.846, 7.356, 8.37], [3.725, 2.342, 8.397], [2.098, 9.615, 4.508], [2.773, 0.461, 7.502], [3.163, 8.572, 6.347], [1.818, 2.365, 6.462], [9.782, 1.728, 7.296], [0.058, 8.516, 7.567], [4.466, 1.927, 2.785], [3.168, 5.734, 5.593], [1.758, 9.927, 9.493], [0.591, 3.037, 0.946], [4.247, 2.989, 5.313], [1.167, 0.529, 2.336], [0.408, 1.257, 4.65], [2.283, 3.868, 3.52]]}}, "structure_relaxed_by_dft": {"cubic_cell_side_angstrom": 10.089, "positions_angstrom": {"C": [[7.828, 6.785, 1.301], [9.793, 1.513, 1.557], [7.765, 0.996, 5.512], [1.177, 8.015, 9.051], [9.345, 0.056, 8.104], [6.048, 2.777, 5.481], [8.808, 7.769, 3.327], [6.742, 6.336, 2.078], [8.556, 1.476, 2.466], [0.534, 4.345, 5.297], [9.45, 9.716, 4.627], [1.164, 7.665, 2.168], [3.868, 4.11, 1.517], [4.779, 4.956, 2.166], [3.974, 8.266, 9.487], [8.133, 9.775, 5.103], [7.81, 6.628, 9.967], [1.201, 3.118, 4.818], [3.806, 8.012, 0.712], [8.929, 7.342, 1.955], [6.233, 2.09, 2.07], [5.44, 6.228, 4.127], [5.872, 9.031, 5.398], [9.275, 4.411, 5.627], [8.133, 0.192, 0.568], [2.537, 0.783, 1.025], [4.739, 5.168, 3.548], [3.36, 3.385, 6.949], [2.334, 2.361, 0.958], [6.603, 6.715, 3.453], [5.26, 9.862, 1.294], [7.19, 8.729, 4.905], [0.056, 7.511, 1.251], [6.628, 6.204, 9.321], [8.416, 3.342, 5.754], [1.289, 3.767, 9.376], [8.949, 7.116, 7.774], [5.54, 5.723, 10.059], [1.352, 5.202, 2.597], [3.697, 5.617, 8.241], [8.977, 7.024, 9.267], [7.549, 7.666, 3.992], [7.335, 9.874, 9.686], [0.051, 0.509, 9.321], [1.211, 5.736, 5.494], [0.079, 7.406, 9.922], [5.545, 0.28, 5.608], [4.67, 6.833, 5.198], [1.822, 6.498, 2.605], [5.16, 8.968, 8.973], [3.097, 3.027, 2.111], [7.018, 3.658, 6.225], [4.322, 5.175, 9.491], [2.705, 3.172, 9.748], [4.089, 0.795, 1.25], [7.491, 3.286, 0.036], [7.761, 0.252, 1.99], [5.7, 5.658, 1.391], [6.298, 0.51, 2.2], [9.421, 0.741, 0.364], [7.532, 2.601, 2.675], [4.575, 8.615, 1.839], [3.721, 4.521, 4.369], [1.029, 8.834, 3.077], [4.808, 8.109, 5.644], [8.829, 1.97, 5.631], [3.352, 4.851, 7.159], [6.435, 1.338, 5.559], [7.779, 0.017, 8.277], [9.786, 8.709, 3.759], [6.292, 2.536, 0.583], [3.643, 4.233, 0.156], [0.168, 4.574, 1.958], [6.045, 9.286, 0.024]], "H": [[5.448, 3.173, 0.371], [3.336, 0.085, 3.819], [8.391, 2.676, 10.087], [7.334, 0.974, 7.965], [8.083, 9.449, 2.502], [6.583, 6.154, 8.238], [3.005, 7.341, 0.989], [6.172, 1.664, 10.04], [1.285, 4.861, 9.493], [0.911, 3.559, 8.381], [3.878, 8.867, 2.644], [7.8, 3.565, 2.257], [7.953, 7.298, 7.364], [2.694, 6.695, 3.236], [6.204, 3.058, 4.426], [7.711, 4.213, 0.558], [5.27, 7.905, 2.273], [0.706, 6.469, 4.86], [9.075, 2.72, 8.153], [6.803, 4.72, 6.067], [9.696, 5.207, 1.272], [7.346, 9.375, 7.59], [0.779, 8.548, 6.314], [0.947, 6.017, 6.523], [8.902, 1.281, 3.47], [4.503, 0.506, 5.795], [4.927, 9.87, 8.391], [6.044, 0.246, 3.239], [5.67, 8.306, 8.257], [6.343, 8.319, 0.439], [9.576, 4.235, 2.75], [7.519, 2.771, 3.742], [6.964, 3.475, 7.306], [7.266, 3.573, 9.097], [8.851, 5.397, 5.779], [9.324, 6.191, 7.336], [4.389, 1.56, 0.528], [5.264, 2.435, 8.586]], "Si": [[2.868, 7.345, 8.351], [3.81, 2.339, 8.379], [2.113, 9.639, 4.507], [2.854, 0.436, 7.582], [3.167, 8.592, 6.351], [1.847, 2.275, 6.473], [9.776, 1.73, 7.317], [0.059, 8.517, 7.595], [4.449, 1.947, 2.788], [3.116, 5.753, 5.584], [1.761, 9.899, 9.528], [0.601, 3.044, 0.914], [4.244, 2.997, 5.272], [1.171, 0.551, 2.365], [0.391, 1.271, 4.68], [2.266, 3.886, 3.506]]}}, "run_times": ["melt and quenches on learned NEPs in LAMMPS, and an anneal on PET-MAD-S 1.6, 6 runs (126 to 128 atoms): 8,132 to 8,397 s each on 4 vCPUs (AMD EPYC).", "r²SCAN+rVV10 relaxation in VASP, 5 runs (126 to 128 atoms): 323 to 720 s each on 16 vCPUs (AMD EPYC).", "r²SCAN response to a field in VASP, with no result, 3 runs: 58 to 3,352 s each on 16 vCPUs (AMD EPYC).", "r²SCAN+rVV10 elastic constants in VASP, 5 runs (126 to 128 atoms): 532 to 1,228 s each on 16 vCPUs (AMD EPYC, Intel Xeon).", "HSE06 levels in VASP, 4 runs (126 to 128 atoms): 64 to 160 s each on 16 vCPUs (AMD EPYC, Intel Xeon).", "r²SCAN optical spectrum in VASP, 4 runs (126 to 128 atoms): 155 to 453 s each on 16 vCPUs (AMD EPYC, Intel Xeon).", "r²SCAN response to a field in VASP (126 atoms): 4,326 s on 16 vCPUs (AMD EPYC).", "a step, with no result: 8,728 s on 16 vCPUs (AMD EPYC)."]}